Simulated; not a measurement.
{"material": "amorphous Ge₈S₈₃Te₉", "nominal_atomic_percent": {"Ge": 8.0, "S": 83.0, "Te": 9.0}, "how_its_cells_were_made": "A learned potential (a NEP) cooled 6 melts of about 100 atoms (starting temperature 1200 K) at 0.7 K/ps, under 0.3 GPa, and another, PET-MAD, annealed them. VASP, in r²SCAN+rVV10 without spin, then relaxed each glass's atoms and volume at 0 K. The melts were cooled under a load, which was chosen to bring six trial glasses near their measured densities. So fast a quench leaves more disorder than a real glass has, and the composition may really crystallise or unmix.", "cell": "Number 5 of 6. One cell's values scatter about the glass's.", "atoms_in_the_cell": {"Ge": 8, "S": 83, "Te": 9}, "structure": {"method": "A learned potential's quench, last relaxed in r²SCAN+rVV10 by our DFT code.", "cubic_cell_side_angstrom": 14.026, "positions_angstrom": {"Ge": [[6.89, 5.28, 6.35], [5.99, 11.0, 10.46], [3.21, 12.52, 9.09], [13.97, 7.64, 6.05], [7.24, 10.35, 12.99], [10.66, 5.54, 10.85], [9.98, 4.77, 7.5], [11.96, 9.17, 3.82]], "S": [[8.14, 2.05, 2.82], [12.14, 10.4, 9.68], [12.1, 6.6, 1.73], [10.82, 13.94, 7.04], [2.49, 3.51, 12.27], [5.75, 11.98, 12.48], [6.54, 2.0, 4.07], [9.44, 6.95, 7.31], [8.72, 3.33, 12.65], [0.52, 1.6, 8.97], [8.67, 10.61, 8.41], [12.43, 3.18, 2.44], [13.78, 2.85, 10.36], [4.72, 4.25, 1.59], [7.64, 9.96, 6.77], [0.92, 1.68, 5.39], [1.81, 4.1, 3.18], [0.74, 2.51, 12.22], [8.65, 0.41, 11.03], [11.99, 3.79, 7.19], [1.79, 2.01, 3.6], [6.08, 0.85, 1.02], [6.65, 3.72, 12.74], [10.57, 13.92, 10.41], [0.86, 8.35, 0.14], [4.55, 8.51, 4.62], [13.57, 8.24, 12.64], [1.57, 11.89, 0.24], [6.98, 6.09, 4.24], [0.86, 11.31, 11.15], [8.78, 6.6, 11.44], [4.67, 0.18, 8.83], [11.84, 2.09, 0.66], [1.89, 12.98, 3.46], [6.72, 9.05, 11.2], [2.11, 12.91, 11.02], [7.49, 6.67, 8.0], [7.35, 13.3, 1.28], [9.05, 7.38, 13.31], [12.99, 0.97, 4.85], [0.07, 9.85, 3.67], [12.65, 13.49, 6.22], [2.39, 2.65, 8.63], [12.5, 10.35, 7.65], [2.59, 13.08, 1.53], [11.03, 8.31, 1.95], [1.72, 12.34, 7.44], [8.45, 3.66, 6.29], [11.83, 7.61, 5.4], [11.9, 4.84, 12.49], [0.29, 9.36, 7.46], [3.9, 9.2, 2.74], [3.53, 12.53, 4.71], [12.32, 12.98, 1.78], [13.01, 12.04, 10.48], [3.78, 4.57, 3.43], [5.03, 1.08, 2.73], [9.36, 10.91, 12.39], [13.13, 4.5, 5.66], [6.53, 8.09, 4.49], [7.1, 9.58, 1.04], [4.81, 4.61, 6.67], [2.87, 7.2, 7.97], [8.98, 10.73, 3.78], [10.97, 11.14, 4.24], [4.22, 10.54, 9.22], [11.88, 11.52, 0.49], [6.21, 3.24, 9.47], [5.77, 2.53, 11.32], [8.83, 0.16, 2.67], [2.14, 5.41, 13.19], [9.7, 4.0, 9.57], [12.13, 6.89, 9.73], [7.87, 11.44, 5.32], [10.02, 12.29, 13.73], [7.54, 12.11, 9.24], [11.06, 1.04, 8.77], [1.07, 8.12, 4.17], [2.75, 11.2, 6.04], [3.53, 1.4, 7.57], [13.14, 0.58, 0.62], [0.58, 5.58, 6.64], [8.92, 1.33, 12.86]], "Te": [[3.73, 6.86, 12.05], [8.07, 5.96, 0.99], [13.87, 6.13, 11.23], [10.77, 4.79, 2.82], [4.6, 5.19, 9.01], [2.74, 9.82, 13.57], [1.93, 7.97, 9.96], [5.45, 10.97, 2.21], [5.32, 6.53, 0.97]]}}, "density": {"method": "The volume that VASP's r²SCAN+rVV10 gave after the learned potential's quench.", "known_error": "It was about 4% under the measured density in 32 chalcogenide glasses and films.", "g_per_cm3": 2.64}, "thermal_conductivity": {"method": "Calculated by the harmonic theory of Allen and Feldman, in r²SCAN+rVV10 without spin, by our plane-wave PAW DFT code. That relaxed the cell's atoms again at its volume, to 0.003 eV/Å, and found its force constants by perturbation theory, at 300 eV and Γ. They were interpolated to 4×4×4 wavevectors, with the long-ranged forces of the Born charges. A mode's diffusivity sums its couplings to the others by the heat flux, and we gave that sum's delta function a Gaussian's standard deviation of 0.57 meV, which is four spacings of the lower half of the modes. The modes have Bose–Einstein statistics, and the structure is frozen at every temperature. Anharmonicity, the long free paths of sound waves, any electrons' heat and a film's interfaces are left out.", "known_error": "It usually reads low, and it failed its check on changes. For about 35 chalcogenide glasses and films at room temperature, it gave a median of about 0.75 of the measured value, and 0.6 to 1.15 for eight in ten. Most bulk selenides read about 0.7, as did Ge₂Sb₂Te₅, the best-measured film, while one laboratory's films and two Te-rich glasses mostly read high. It followed the changes among bulk Ge–Ga–Se glasses, but among like tellurides it did worse than assuming none. Other temperatures are unchecked, and many such glasses soften or crystallise below 600 K.", "at_300_k_w_per_m_k": 0.171, "along_x_y_and_z_at_300_k_w_per_m_k": [0.167, 0.165, 0.18], "by_temperature_w_per_m_k": {"100 K": 0.151, "150 K": 0.162, "200 K": 0.166, "250 K": 0.169, "300 K": 0.171, "400 K": 0.172, "500 K": 0.173, "600 K": 0.174}}, "dielectric_response": {"method": "Perturbation theory in r²SCAN+rVV10 by our DFT code, on one shifted k-point, with the ions' part from the harmonic modes at Γ. One soft mode can dominate that part in a cell.", "known_error": "These weren't checked against measurements, and defect levels in a quenched cell's gap can inflate them. In 99 chalcogenide cells the electronic constant was a median 6% above that of a method in VASP, and the static one 9%.", "electronic_dielectric_constant": 5.92, "static_dielectric_constant": 8.53, "mean_born_charges_e": {"Ge": 2.61, "S": -0.36, "Te": 1.04}}, "run_times": ["r²SCAN+rVV10 relaxation, perturbation theory with a field and Allen–Feldman sums in our DFT code (100 atoms): 668 s on 16 vCPUs (AMD EPYC)."]}